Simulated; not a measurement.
{"formula": "Sr2P6O17", "space_group": "P2_1", "property": "point defect", "of": {"defect": "Y on Sr's site", "site": ["Sr", "2a", 0.19, 0, 0.3784]}, "method": {"name": "HSE06 supercell at one k-point, with the atoms held where r²SCAN left them after a search in PBEsol, and corrected for its size", "program": "VASP 6.6.1, with our DFT code for the band gap and the permittivities, and pydefect 0.10.1 for the correction"}, "notes": ["This Y has its usual valence at a charge of +1, so at −1 the last electrons may be trapped on the host's atoms beside it. Only the nearest neighbours are listed, so longer bonds may be left out.", "The remaining notes are on the crystal's structure and ground state.", "The gap in r²SCAN is typically 20 to 30% too narrow, by our tests."], "caution": "Some of these results are doubtful; see the notes after them.", "values": {"host_band_gap_eV": 7.49, "stable_charges": [1, -1], "transition_levels": [{"charges": "+1/-1", "above_valence_band_eV": 4.98, "below_conduction_band_eV": 2.51}]}, "structure": {"cell": {"a": 7.189, "b": 13.318, "c": 7.204, "beta": 105.33}, "sites": [["Sr", "2a", 0.19, 0, 0.3784], ["Sr", "2a", 0.2155, 0.7143, 0.6716], ["P", "2a", 0.0134, 0.7799, 0.1016], ["P", "2a", 0.2425, 0.4595, 0.0228], ["P", "2a", 0.2592, 0.4911, 0.4466], ["P", "2a", 0.318, 0.2695, 0.4985], ["P", "2a", 0.3243, 0.9666, 0.8817], ["P", "2a", 0.34, 0.1811, 0.8839], ["O", "2a", 0.079, 0.8212, 0.3], ["O", "2a", 0.0946, 0.552, 0.4727], ["O", "2a", 0.1238, 0.1846, 0.8908], ["O", "2a", 0.1443, 0.5239, 0.8617], ["O", "2a", 0.1464, 0.7505, 0.9882], ["O", "2a", 0.1521, 0.3537, 0.031], ["O", "2a", 0.1693, 0.1924, 0.4134], ["O", "2a", 0.2064, 0.3754, 0.4618], ["O", "2a", 0.2269, 0.979, 0.0359], ["O", "2a", 0.2553, 0.5065, 0.2223], ["O", "2a", 0.2469, 0.9033, 0.7091], ["O", "2a", 0.3517, 0.076, 0.7856], ["O", "2a", 0.3634, 0.2614, 0.7338], ["O", "2a", 0.4564, 0.5155, 0.5623], ["O", "2a", 0.455, 0.435, 0.0198], ["O", "2a", 0.479, 0.1921, 0.0709], ["O", "2a", 0.4942, 0.7748, 0.5459]], "relaxed_in": "r²SCAN", "starting_structure": "a measured one from the Crystallography Open Database"}, "ground_state": {"method": "r²SCAN", "program": "our DFT code", "energy_above_hull_meV_per_atom": 0, "magnetic_order": "none"}, "notes_on_the_results": {"notes": ["Charges from +1 to −1 were calculated, in a supercell of 100 atoms whose images lie 8.7 Å apart. There, at one mean-value k-point, away from Γ, VASP relaxed 13 defect structures with PBEsol, and then, with r²SCAN, the best at each charge that the defect held. A relaxation stops, often at its first step in the second functional, once it is predicted to gain under 4 meV more in the first or 8 meV in the second, and that gain is counted. One that runs out of steps may have up to 50 meV left. The size correction (after Kumagai and Oba) uses a static permittivity of 5.6 to 7.1 by axis. Of two sites it is on the one that is lowest at a charge of +1, by 0.06 eV in PBEsol. Its other charges were started only there, and on another site its levels may differ.", "VASP then ran HSE06 on three of the defect's structures and on the perfect cell, with the atoms held. Those are the states that were stable in r²SCAN or might become so, and the hybrid hasn't tested any other charge. The valence-band top is the perfect cell's highest level, moved by r²SCAN's step from its k-point to the true top, and the gap of 7.5 eV is HSE06's by our DFT code.", "As the Fermi level rises through the gap, the defect's charge goes from +1 to −1. (+1/−1) lies 4.98 eV above the valence-band top and 2.51 eV below the conduction-band bottom. It takes more than one electron at once (negative U), and there the charge 0 lies 0.87 eV higher.", "Counting from the valence-band top, the study from r²SCAN's energies, in the same gap, has (+1/−1) at 4.92 eV.", "At a charge of +1, it has 7 O at 2.25 to 2.50 Å, where Sr had 7 O at 2.47 to 2.64 Å. At a charge of −1, it has 7 O at 2.17 to 2.63 Å, where Sr had 7 O at 2.47 to 2.64 Å, and one O atom has moved 1.2 Å off its site.", "HSE06 often makes so wide a gap too narrow, by a few tenths of an eV or, in the widest, by over 2 eV, so levels may lie further from one edge or both than is given, and one just inside the true gap may be missed."], "on_the_method": {"known_error": "Twenty donors' levels were 0.13 eV from measured ones on average, but the eight deeper than 0.1 eV were 0.3 off and the worst 1.2."}}, "run_times": {"this_property": ["Our DFT code, r²SCAN single point (50 atoms, 20 k-points): 15 s on 16 vCPUs (AMD EPYC).", "Our DFT code, HSE06 single point with band energies (50 atoms, 12 k-points, bands at 1 k-point): 4.1 min on 32 vCPUs (AMD EPYC).", "Our DFT code, r²SCAN single point with band energies (50 atoms, 32 k-points, bands at 4 k-points): 25 s on 16 vCPUs (AMD EPYC).", "Our DFT code, r²SCAN DFPT Γ-point phonons, permittivity and Born charges with their ground state (50 atoms, 20 k-points, further k-points of its own for the field's response): 7.2 min on 16 vCPUs (AMD EPYC).", "pydefect, finite-size charge corrections, 14 runs: 2 to 3 s each on 4 vCPUs, summing to 34 s.", "Its runs, timed or not, include those on the perfect crystal, and the semilocal search for the defect's structures."]}}